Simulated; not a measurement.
{"formula": "CsK4CuSb2", "space_group": "R-3m", "property": "relaxed structure and formation energy", "method": {"name": "r²SCAN+rVV10", "program": "dft"}, "notes": ["A learned potential took the relaxation's first steps, and DFT finished it. No distortion of lower symmetry was looked for, except any that an order of spins or orbitals brings, so the crystal may be unstable against one.", "The values with spin–orbit coupling rest on a further run, with no atom moved. All the others leave it out.", "The hull is built from a list of measured and predicted phases of these elements, in the same method. Most of those were relaxed by a learned potential and then loosely by DFT, which in a few left the potential's cell as it was.", "In our tests the cohesive energies of 22 transition metals missed by 0.4 eV per atom on average, and a compound carries its elements' errors in proportion.", "A label such as K1 counts that element's sites, in the structure's order.", "The formation energy is relative to bcc Cs, bcc K, fcc Cu and rhombohedral Sb.", "Our list of phases has no other structure of this formula, so none was compared.", "The gap in r²SCAN+rVV10 is typically 20 to 30% too narrow, by our tests.", "With spin–orbit coupling a gap in r²SCAN+rVV10 is usually too narrow, so it needn't be nearer the real one than the gap without."], "values": {"formation_energy_eV_per_atom": -0.497, "energy_above_hull_meV_per_atom": 10, "cohesive_energy_eV_per_atom": 2.27, "band_gap_eV": 1.4, "gap_is_direct": false, "least_direct_gap_eV": 1.7, "density_g_per_cm3": 3.41, "volume_Å3_per_atom": 36.32, "magnetic_order": "none", "formation_energy_with_spin_orbit_eV_per_atom": -0.497, "band_gap_with_spin_orbit_eV": 1.25, "least_direct_gap_with_spin_orbit_eV": 1.65, "dimensions_of_bonding": 3, "is_polar": false, "nearest_neighbours_Å": {"Cu–Sb": 2.47, "K–Sb": 3.53, "K–Cu": 3.54, "Cs–K": 3.73}, "neighbours": {"Cs": "8 K (6 at 3.73 and 2 at 3.90 Å) and 6 Sb at 4.12 Å", "K1": "3 Cu at 3.54 Å, 3 Sb at 3.81 Å, 7 K (3 at 3.82, 1 at 4.11 and 3 at 4.22 Å) and 1 Cs at 3.90 Å", "K2": "4 Sb (3 at 3.53 and 1 at 3.72 Å), 3 Cs at 3.73 Å and 4 K (1 at 4.11 and 3 at 4.22 Å)", "Cu": "2 Sb at 2.47 Å (180° apart) and 6 K at 3.54 Å", "Sb": "1 Cu at 2.47 Å, 7 K (3 at 3.53, 1 at 3.72 and 3 at 3.81 Å) and 3 Cs at 4.12 Å"}, "lowest_mixture_of_other_formulas": [{"formula": "CsK2Sb", "space_group": "Fm-3m", "share_of_atoms": 0.5, "formation_energy_eV_per_atom": -0.595, "structure_is_from": "the Materials Project"}, {"formula": "K2Sb", "space_group": "Pnma", "share_of_atoms": 0.375, "formation_energy_eV_per_atom": -0.56, "structure_is_by_analogy": true}, {"formula": "Cu", "share_of_atoms": 0.125}], "energy_above_that_mixture_meV_per_atom": 10}, "structure": {"cell": {"a": 5.956, "c": 28.377}, "sites": [["Cs", "3a", 0, 0, 0], ["K", "6c", 0, 0, 0.1374], ["K", "6c", 0, 0, 0.2821], ["Cu", "3b", 0, 0, 0.5], ["Sb", "6c", 0, 0, 0.4131]], "relaxed_in": "r²SCAN+rVV10", "before_relaxation": {"source": "a calculated one from the Open Quantum Materials Database", "space_group": "R-3m", "cell": {"a": 6.044, "c": 28.879}, "sites": [["Cs", "3a", 0, 0, 0], ["K", "6c", 0, 0, 0.1359], ["K", "6c", 0, 0, 0.2801], ["Cu", "3b", 0, 0, 0.5], ["Sb", "6c", 0, 0, 0.4133]]}}, "notes_on_the_results": {"notes": ["No moments survive from a start with parallel spins.", "The band gap is indirect, from the zone-boundary point k = (0, 0, 1.5) to Γ. The least direct gap lies at the zone-boundary point k = (0.5, 0, 0.5). Here k is in the reciprocal axes of the conventional cell."], "on_the_method": {"known_error": "On compounds with a large volume per atom in our tests, it missed measured formation enthalpies by 0.06 eV per atom and volumes by 1.7% on average. Its competing phases and elements may have used any of our builds. Put on one zero, their energies agreed within 0.13 meV per atom in nine of ten, but about one magnetic run in fifty ended in another state."}}, "run_times": {"relaxation_and_ground_state": ["The learned potential PET-MAD, first guess at the structure, which DFT may not use (8 atoms): 9 s on 4 vCPUs (AMD EPYC).", "r²SCAN+rVV10 single point, 2 runs (8 atoms): 8 s (25 k-points) and 14 s (32 k-points, spin-polarised) on 4 vCPUs (Intel Xeon).", "r²SCAN+rVV10 relaxation (8 atoms, 32 k-points, 6 steps): 17 s on 4 vCPUs (Intel Xeon).", "r²SCAN+rVV10 relaxation (8 atoms, 196 k-points, 2 steps): 9 s on 16 vCPUs (Intel Xeon).", "r²SCAN+rVV10 single point with band energies, 2 runs (8 atoms, 32 k-points): 11 s (bands at 39 k-points) and 15 s (bands at 22 k-points) on 4 vCPUs (Intel Xeon).", "r²SCAN+rVV10+SOC single point with band energies, 2 runs (8 atoms, 25 k-points): 5 s (with a search for the band edges over many further k-points) and 9 s (bands at 7 k-points) on 16 vCPUs.", "Together these used 11 vCPU-minutes."]}}